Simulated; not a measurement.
{"formula": "ScCrRu4Ga2", "space_group": "P4/mmm", "property": "magnetic ground state among collinear orders", "method": {"name": "r²SCAN", "program": "dft", "known_error": "On metals of V to Ni other than oxides and halides in our tests, it told rightly whether a magnet has a net moment or is an antiferromagnet in 82 of 96, made strong magnets' net moments 14% too large on average, and gave moments to 13 of 22 that have no magnetic order. Its competing phases and elements may have used any of our builds. Put on one zero, their energies agreed within 0.13 meV per atom in nine of ten, but about one magnetic run in fifty ended in another state."}, "notes": ["r²SCAN puts the magnetic metals Cr, Fe and Co too low in energy beside many of their compounds, so one that has been made can seem unstable, most of all where that element is among its competing phases."], "structure": {"cell": {"a": 4.259, "c": 6.141}, "sites": [["Sc", "1a", 0, 0, 0], ["Cr", "1d", 0.5, 0.5, 0.5], ["Ru", "4i", 0, 0.5, 0.2669], ["Ga", "1b", 0, 0, 0.5], ["Ga", "1c", 0.5, 0.5, 0]], "relaxed_in": "r²SCAN", "starting_structure": "a calculated one from the Open Quantum Materials Database"}, "values": {"magnetic_order": "none", "kind_of_order_is_decided_in_this_method": true, "net_moment_μB_per_formula_unit": 0.0}, "ground_state": {"method": "r²SCAN", "program": "dft", "energy_above_hull_meV_per_atom": 23}, "notes_on_the_results": {"notes": ["No lower state came from starting with parallel or opposed spins. The first, coarse run had moments, which died in the relaxation."]}}